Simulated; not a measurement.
{"formula": "ScVCo2Sb2", "space_group": "Pmn2_1", "property": "relaxed structure and formation energy", "method": {"name": "r²SCAN", "program": "dft", "known_error": "On compounds other than oxides and halides in our tests, it missed measured formation enthalpies by 0.06 eV per atom and volumes by 1.6% on average. Its competing phases and elements may have used one too. Put on one zero, their energies agreed within 0.13 meV per atom in nine of ten, but about one magnetic run in fifty ended in another state."}, "notes": ["A learned potential took the relaxation's first steps, and DFT finished it. No distortion of lower symmetry was looked for, except any that an order of spins or orbitals brings, so the crystal may be unstable against one.", "The values with spin–orbit coupling rest on a further run, with no atom moved. All the others leave it out.", "The hull is built from a list of measured and predicted phases of these elements, in the same method. Most of those were relaxed by a learned potential and then loosely by DFT, which in a few left the potential's cell as it was.", "In our tests the cohesive energies of 22 transition metals missed by 0.4 eV per atom on average, and a compound carries its elements' errors in proportion.", "A label such as Co1 counts that element's sites, in the structure's order.", "r²SCAN puts the magnetic metals Cr, Fe and Co too low in energy beside many of their compounds, so one that has been made can seem unstable, most of all where that element is among its competing phases. In our tests, the formation energies of CoSb, Co₂P, Zr₂Co, HfCo₂, FeGe, FeSi and Cr₃Si lay about 0.1 to 0.2 eV per atom above measured ones, but those of Pt's alloys with Cr or Fe (CrPt₃, FePt, FePt₃ and Fe₃Pt) lay about as far below."], "caution": "Some of these results are doubtful; see the notes after them.", "values": {"formation_energy_eV_per_atom": -0.52, "energy_above_hull_meV_per_atom": 0, "cohesive_energy_eV_per_atom": 4.39, "band_gap_eV": 0.76, "gap_is_direct": false, "least_direct_gap_eV": 0.99, "density_g_per_cm3": 7.4, "volume_Å3_per_atom": 17.1, "magnetic_order": "none", "formation_energy_with_spin_orbit_eV_per_atom": -0.518, "band_gap_with_spin_orbit_eV": 0.75, "least_direct_gap_with_spin_orbit_eV": 0.99, "dimensions_of_bonding": 3, "is_polar": true, "nearest_neighbours_Å": {"V–Co": 2.26, "Co–Sb": 2.45, "Sc–Co": 2.6}, "neighbours": {"Sc": "4 Co (2 at 2.60, 1 at 2.68 and 1 at 2.74 Å) and 6 Sb (1 at 2.94, 3 at 2.96 and 2 at 2.97 Å)", "V": "4 Co (1 at 2.26, 1 at 2.46 and 2 at 2.56 Å) and 6 Sb (3 at 2.93, 2 at 2.94 and 1 at 2.97 Å)", "Co1": "4 Sb (1 at 2.45, 1 at 2.53 and 2 at 2.55 Å), 3 V (1 at 2.46 and 2 at 2.56 Å) and 1 Sc at 2.74 Å", "Co2": "1 V at 2.26 Å, 4 Sb (2 at 2.54, 1 at 2.56 and 1 at 2.76 Å) and 3 Sc (2 at 2.60 and 1 at 2.68 Å)", "Sb1": "4 Co (1 at 2.53, 2 at 2.54 and 1 at 2.76 Å), 2 V at 2.94 Å and 4 Sc (1 at 2.94 and 3 at 2.96 Å)", "Sb2": "4 Co (1 at 2.45, 2 at 2.55 and 1 at 2.56 Å), 4 V (3 at 2.93 and 1 at 2.97 Å) and 2 Sc at 2.97 Å"}, "shortest_distances_of_other_pairs_Å": {"Co–Co": 3.84}, "lowest_mixture_of_other_formulas": [{"formula": "V4Co5Sb5", "space_group": "I-4", "share_of_atoms": 0.467, "formation_energy_eV_per_atom": -0.235, "structure_is_from": "OQMD"}, {"formula": "ScSb", "space_group": "Fm-3m", "share_of_atoms": 0.333, "formation_energy_eV_per_atom": -1.121, "structure_is_from": "the Materials Project"}, {"formula": "Co", "share_of_atoms": 0.133}, {"formula": "VCo", "space_group": "Pm-3m", "share_of_atoms": 0.067, "formation_energy_eV_per_atom": -0.155, "structure_is_from": "the Materials Project"}], "energy_above_that_mixture_meV_per_atom": -27}, "structure": {"cell": {"a": 4.186, "b": 8.305, "c": 5.901}, "sites": [["Sc", "2a", 0, 0.1247, 0], ["V", "2a", 0, 0.6245, 0.0271], ["Co", "2a", 0, 0.3886, 0.2783], ["Co", "2a", 0, 0.8507, 0.2396], ["Sb", "2a", 0, 0.1278, 0.4988], ["Sb", "2a", 0, 0.6227, 0.5309]], "relaxed_in": "r²SCAN", "before_relaxation": {"source": "a calculated one from the Open Quantum Materials Database", "space_group": "Pmn2_1", "cell": {"a": 4.204, "b": 8.34, "c": 5.918}, "sites": [["Sc", "2a", 0, 0.1255, 0], ["V", "2a", 0, 0.6242, 0.0257], ["Co", "2a", 0, 0.3884, 0.2765], ["Co", "2a", 0, 0.8507, 0.2396], ["Sb", "2a", 0, 0.1277, 0.498], ["Sb", "2a", 0, 0.6221, 0.5306]]}}, "notes_on_the_results": {"notes": ["The formation energy is relative to hcp Sc (ferromagnetic in r²SCAN, unlike the real metal; the moments lower it by about 40 meV per atom), bcc V, ferromagnetic fcc Co (lower in r²SCAN than its usual form) and rhombohedral Sb.", "Another structure of this formula, one from our own calculations in space group I-42d, lies 2 meV per atom above the crystal, which counts as a tie, and has nearly the same volume.", "No moments survive from a start with parallel spins.", "The band gap is indirect, from Γ to the zone-boundary point k = (0.5, 0, 0). The least direct gap lies at Γ. Here k is in the reciprocal axes of the conventional cell.", "Without spin–orbit coupling, a narrow gap in r²SCAN of a compound of Sb, Te, Hg or Tl can be too wide as well as too narrow."]}, "run_times": {"relaxation_and_ground_state": ["The learned potential PET-OMat, first guess at the structure, which DFT may not use (12 atoms): 8 s on 4 vCPUs (Intel Xeon).", "r²SCAN single point, 4 runs (12 atoms): from 15 s (60 k-points) to 45 s (48 k-points, spin-polarised) on 4 vCPUs (AMD EPYC), summing to 2.2 min.", "r²SCAN relaxation (12 atoms, 96 k-points, 4 steps): 12 s on 16 vCPUs (AMD EPYC).", "r²SCAN single point with band energies (12 atoms, 108 k-points, bands at 139 k-points): 27 s on 16 vCPUs (AMD EPYC).", "r²SCAN single point with band energies (12 atoms, 108 k-points, bands at 9 k-points): 28 s on 4 vCPUs (AMD EPYC).", "r²SCAN+SOC single point with band energies (12 atoms, 60 k-points, bands at 14 k-points): 33 s on 16 vCPUs (AMD EPYC).", "Together these used 31 vCPU-minutes."]}}